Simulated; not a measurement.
{"formula": "Al3O3N", "space_group": "R-3m", "property": "point defect", "of": {"defect": "N on O's site"}, "method": {"name": "HSE06 supercell at one k-point, with the atoms held where r²SCAN left them after a search in PBEsol, and corrected for its size", "program": "VASP 6.6.1, with our DFT code for the band gap and the permittivities, and pydefect 0.10.1 for the correction"}, "notes": ["Charges from +3 to −1 were calculated, in a supercell of 84 atoms whose images lie 9.8 Å apart. There, at one mean-value k-point, away from Γ, VASP relaxed 15 defect structures with PBEsol, and then, with r²SCAN, the best at each charge that the defect held. A relaxation stops, often at its first step in the second functional, once it is predicted to gain under 4 meV more in the first or 8 meV in the second, and that gain is counted. One that runs out of steps may have up to 50 meV left. The size correction (after Kumagai and Oba) uses a static permittivity of 9.6 to 10.2 by axis.", "Only the nearest neighbours are listed, so longer bonds may be left out.", "The remaining notes are on the crystal's structure and ground state.", "The gap in r²SCAN is typically 20 to 30% too narrow, by our tests."], "caution": "Some of these results are doubtful; see the notes after them.", "values": {"host_band_gap_eV": 5.85, "stable_charges": [2, 1, 0, -1], "transition_levels": [{"charges": "+2/+1", "above_valence_band_eV": 0.3, "below_conduction_band_eV": 5.56}, {"charges": "+1/0", "above_valence_band_eV": 1.03, "below_conduction_band_eV": 4.82}, {"charges": "0/-1", "above_valence_band_eV": 1.47, "below_conduction_band_eV": 4.38}]}, "structure": {"cell": {"a": 5.617, "c": 13.954}, "sites": [["Al", "3a", 0, 0, 0], ["Al", "6c", 0, 0, 0.3675], ["Al", "9d", 0.5, 0, 0.5], ["O", "18h", 0.1579, 0.8421, 0.0826], ["N", "6c", 0, 0, 0.2376]], "relaxed_in": "r²SCAN", "starting_structure": "a calculated one from the Materials Project"}, "ground_state": {"method": "r²SCAN", "program": "our DFT code", "energy_above_hull_meV_per_atom": 57, "magnetic_order": "none"}, "notes_on_the_results": {"notes": ["VASP then ran HSE06 on five of the defect's structures and on the perfect cell, with the atoms held. Those are the states that were stable in r²SCAN or might become so, and the hybrid hasn't tested any other charge. The valence-band top is the perfect cell's highest level, moved by r²SCAN's step from its k-point to the true top, and the gap of 5.9 eV is HSE06's by our DFT code.", "As the Fermi level rises through the gap, the defect's charge goes from +2 to +1, then 0, then −1. (+2/+1) lies 0.30 eV above the valence-band top and 5.56 eV below the conduction-band bottom. (+1/0) lies 1.03 eV above the valence-band top and 4.82 eV below the conduction-band bottom. (0/−1) lies 1.47 eV above the valence-band top and 4.38 eV below the conduction-band bottom.", "Counting from the valence-band top, the study from r²SCAN's energies, in the same gap, has (+2/+1) at 0.41 eV; (+1/0) at 0.86 eV; (0/−1) at 1.77 eV.", "At a charge of −1, it has 4 Al at 1.80 to 1.89 Å, where O had 4 Al at 1.84 to 1.97 Å. At a charge of 0, with one unpaired electron and 52% of the atoms' spin on one N, it has 4 Al at 1.84 to 1.98 Å, where O had 4 Al at 1.84 to 1.97 Å. At a charge of +1, it has 1 N at 1.72 Å and 3 Al at 1.87 to 1.99 Å, where O had 4 Al at 1.84 to 1.97 Å (of which 1 Al is now 2.64 Å away), and lies 0.6 Å off the site. At a charge of +2, with one unpaired electron and 63% of the atoms' spin on one N, it has 1 N at 1.49 Å and 3 Al at 1.91 to 2.11 Å, where O had 4 Al at 1.84 to 1.97 Å (of which 1 Al is now 2.87 Å away), and lies 0.8 Å off the site.", "At a charge of +2, HSE06 leaves a force of 0.8 eV/Å, net of any in the perfect cell, on an atom, so that state might gain up to some tenths of an eV by relaxing.", "That near the valence-band top, and at so high a charge, (+2/+1) may not lie in the gap at all, given the error of the correction for the cell's size.", "In the study in r²SCAN, the last hole at a charge of +2 and +1 is bound hardly more deeply, if at all, than one that traps itself in the perfect crystal, which gains 0.80 eV with its self-interaction avoided. So it may belong or pass to the host, and those charges may not be stable. HSE06 often makes so wide a gap too narrow, by a few tenths of an eV or, in the widest, by over 2 eV, so levels may lie further from one edge or both than is given, and one just inside the true gap may be missed.", "Another form of this crystal is 4 meV per atom lower, so this one may be unstable to a distortion that this supercell can't hold."], "on_the_method": {"known_error": "This sort of defect wasn't checked systematically, but donors' levels deeper than 0.1 eV were 0.3 eV from measured ones on average, and anion vacancies' 0.5 eV."}}, "run_times": {"this_property": ["Our DFT code, r²SCAN single point (14 atoms, 4×4×4 k-mesh): 5 s on 4 vCPUs (AMD EPYC).", "Our DFT code, HSE06 single point (14 atoms, 50 k-points): 9 s on 16 vCPUs (AMD EPYC).", "Our DFT code, r²SCAN single point with band energies (14 atoms, 5×5×5 k-mesh, bands at 4 k-points): 9 s on 4 vCPUs (AMD EPYC).", "Our DFT code, r²SCAN DFPT Γ-point phonons, permittivity and Born charges with their ground state (14 atoms, 4×4×4 k-mesh, further k-points of its own for the field's response): 13 s on 16 vCPUs (AMD EPYC).", "pydefect, finite-size charge corrections, 20 runs: 2 to 7 s each on 4 vCPUs, summing to 68 s.", "Its runs, timed or not, include those on the perfect crystal, and the semilocal search for the defect's structures."]}}